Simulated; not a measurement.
{"formula": "La2CuGeN", "space_group": "P2_1/m", "property": "band gap", "method": {"name": "HSE06, without phonons or spin–orbit coupling", "program": "dft", "known_error": "In our tests HSE06 closed several narrow gaps, of up to 0.3 eV, and an optical one of 0.75 eV. A zero can also be false where the real crystal has a lower symmetry."}, "notes": ["The calculation keeps the crystal's symmetry, so it could miss a gap that needs orbitals or charges to order, or atoms to pair."], "structure": {"cell": {"a": 6.688, "b": 4.014, "c": 8.346, "beta": 107.59}, "sites": [["La", "2e", 0.2021, 0.25, 0.3862], ["La", "2e", 0.2143, 0.25, 0.9618], ["Cu", "2e", 0.5405, 0.25, 0.753], ["Ge", "2e", 0.6769, 0.25, 0.304], ["N", "2e", 0.8469, 0.25, 0.8354]], "relaxed_in": "r²SCAN", "starting_structure": "a calculated one from the Alexandria database"}, "values": {"band_gap_eV": 0.0}, "ground_state": {"method": "r²SCAN", "program": "dft", "energy_above_hull_meV_per_atom": 78, "band_gap_eV": 0.0, "magnetic_order": "none"}, "run_times": {"this_property": ["HSE06 single point with band energies (10 atoms, 72 k-points, bands at 10 k-points): 39 s on 16 vCPUs (Intel Xeon).", "HSE06 single point (10 atoms, 72 k-points): 30 s on 16 vCPUs (Intel Xeon).", "Together these used 18 vCPU-minutes."]}}